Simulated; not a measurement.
{"formula": "ZnTe", "space_group": "P6_3mc", "property": "point defect", "of": {"defect": "In on Zn's site", "site": ["Zn", "2b", "1/3", "2/3", 0.7499]}, "method": {"name": "DD-RSH-CAM supercell at one k-point, with the atoms held where r²SCAN+rVV10 left them after a search in PBEsol, and corrected for its size", "program": "VASP 6.6.1, with our DFT code for the band gap and the permittivities, and pydefect 0.10.1 for the correction", "known_error": "Seventeen donors' levels were 0.19 eV from measured ones on average, but the six deeper than 0.1 eV were 0.4 off and the worst 1.7."}, "notes": ["Charges from +1 to −1 were calculated, in a supercell of 112 atoms whose images lie 11.4 Å apart. There, at one mean-value k-point, away from Γ, VASP relaxed 14 defect structures with PBEsol, and then, with r²SCAN+rVV10, the best at each charge that the defect held. A relaxation stops, often at its first step in the second functional, once it is predicted to gain under 4 meV more in the first or 8 meV in the second, and that gain is counted. One that runs out of steps may have up to 50 meV left. The size correction (after Kumagai and Oba) uses a static permittivity of 10.2 to 10.3 by axis. Of three sites it is on the one that is lowest at a charge of +1, by 0.02 and 0.02 eV in PBEsol. Its other charges were started only there, and on another site its levels may differ. Of the four sites that Zn has, only three were calculated.", "VASP then ran DD-RSH-CAM on four of the defect's structures and on the perfect cell, with the atoms held. Those are the states that were stable in r²SCAN or might become so, and the hybrid hasn't tested any other charge. The valence-band top is the perfect cell's highest level, moved by r²SCAN's step from its k-point to the true top, and the gap of 2.8 eV is DD-RSH-CAM's by our DFT code. These values leave out spin–orbit coupling, which narrows the ground state's gap by 0.27 eV. DD-RSH-CAM's share of exact exchange falls from 100% at short range to 13% at long range, which is the inverse of the crystal's electronic permittivity, and is half way between at 0.4 Å.", "The remaining notes are on the crystal's structure and ground state.", "A crystal with this formula and space group has been made, but this one began from another, predicted structure, and needn't have the same arrangement of atoms.", "The gap in r²SCAN+rVV10 is typically 20 to 30% too narrow, by our tests.", "With spin–orbit coupling a gap in r²SCAN+rVV10 is usually too narrow, so it needn't be nearer the real one than the gap without."], "caution": "Some of these results are doubtful; see the notes after them.", "values": {"host_band_gap_eV": 2.81, "stable_charges": [1, -1], "transition_levels": [{"charges": "+1/-1", "above_valence_band_eV": 2.04, "below_conduction_band_eV": 0.77}]}, "structure": {"cell": {"a": 4.297, "c": 28.127}, "sites": [["Zn", "2a", 0, 0, 0], ["Zn", "2b", "1/3", "2/3", 0.1248], ["Zn", "2b", "1/3", "2/3", 0.3752], ["Zn", "2b", "1/3", "2/3", 0.7499], ["Te", "2a", 0, 0, 0.0936], ["Te", "2b", "1/3", "2/3", 0.2184], ["Te", "2b", "1/3", "2/3", 0.4687], ["Te", "2b", "1/3", "2/3", 0.8438]], "relaxed_in": "r²SCAN+rVV10", "starting_structure": "a guess, made by putting other elements into another crystal's structure, and relaxing or resizing it with learned potentials"}, "ground_state": {"method": "r²SCAN+rVV10", "program": "our DFT code", "energy_above_hull_meV_per_atom": 0, "magnetic_order": "none"}, "notes_on_the_results": {"notes": ["As the Fermi level rises through the gap, the defect's charge goes from +1 to −1. (+1/−1) lies 2.04 eV above the valence-band top and 0.77 eV below the conduction-band bottom. It takes more than one electron at once (negative U), and there the charge 0 lies 0.24 eV higher.", "Counting from the valence-band top, the study from r²SCAN+rVV10's energies, in HSE06's gap of 2.3 eV, has (+1/−1) at 1.73 eV. That puts (+1/−1) 0.60 eV below HSE06's conduction-band bottom.", "At a charge of +1, it has 4 Te at 2.77 Å, where Zn had 4 Te at 2.64 Å. At a charge of −1, it has 5 Te at 2.91 to 3.42 Å and 2 Zn at 3.06 to 3.10 Å, where Zn had 4 Te at 2.64 Å (of which 1 Te is now 4.30 Å away), and lies 2.0 Å off the site.", "At a charge of −1 it has moved so far that it is really an interstitial beside a vacancy. Only the nearest neighbours are listed, so longer bonds may be left out.", "Another form of this crystal is 1 meV per atom lower, so this one may be unstable to a distortion that this supercell can't hold."]}, "run_times": {"this_property": ["Our DFT code, r²SCAN DFPT permittivity and Born charges with their ground state (16 atoms, 49 k-points, 200-point k-mesh for the density and further k-points of its own for the field's response): 2.0 min on 16 vCPUs (AMD EPYC).", "Our DFT code, RPA@r²SCAN dielectric matrix at one q-point with its ground state (16 atoms, 4 k-points, 1,876 empty bands, 150 eV screening cutoff): 1.9 min on 16 vCPUs (Intel Xeon).", "Our DFT code, DD-RSH-CAM single point (16 atoms, 27 k-points): 1.7 min on 16 vCPUs (Intel Xeon).", "Our DFT code, DD-RSH-CAM's screened stand-in single point with band energies (16 atoms, 27 k-points, bands at 1 k-point): 3.0 min on 16 vCPUs (Intel Xeon).", "Our DFT code, r²SCAN single point, 2 runs (16 atoms): 14 s (27 k-points) and 42 s (162 k-points) on 4 vCPUs (AMD EPYC).", "Our DFT code, r²SCAN single point with band energies (16 atoms, 27 k-points, bands at 32 k-points): 18 s on 16 vCPUs (AMD EPYC).", "Our DFT code, r²SCAN single point with band energies (16 atoms, 27 k-points, bands at 3 k-points): 12 s on 4 vCPUs (AMD EPYC).", "Our DFT code, HSE06 single point with band energies (16 atoms, 27 k-points, bands at 1 k-point): 2.3 min on 16 vCPUs (Intel Xeon).", "Our DFT code, r²SCAN single point with band energies (16 atoms, 49 k-points, bands at 4 k-points): 15 s on 4 vCPUs (Intel Xeon).", "Our DFT code, r²SCAN DFPT Γ-point phonons, permittivity and Born charges with their ground state (16 atoms, 49 k-points, 200-point k-mesh for the density and further k-points of its own for the field's response): 2.6 min on 16 vCPUs (Intel Xeon).", "pydefect, finite-size charge corrections, 20 runs: 2 to 5 s each on 4 vCPUs (AMD EPYC), summing to 63 s.", "Its runs, timed or not, include those on the perfect crystal, and the semilocal search for the defect's structures."]}}